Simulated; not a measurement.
{"fragment": "cyclo[CH2CH2CH2CH2CH2]", "formula": "C5H10", "face": "NiSi₂(111)", "about": "Part of a network of reactions for the thermal atomic layer deposition of NiSi2 on itself. The slab was cut from the crystal at rev-vdW-DF2's lattice (a = 5.437 Å), and is 10.9 Å thick, with its lowest 50% of atoms held and Si outermost. In rev-vdW-DF2 it had the lowest surface energy of 18 endings of 9 low-index faces that aren't polar, each in its smallest cell, at chemical potentials midway between those of the film's equilibria with its two neighbouring solids. In rev-vdW-DF2's tests of this slab with Cl, CO and an adatom, a finer k-mesh than the energies' moved an energy of adsorption by up to 0.02 eV (2.5%), a wider cell (where the site was the same) by 0.009 eV (1.1%), and more held layers by 0.01 eV (1.2%), where the percentages are of those energies' mean size.", "method": "Plane-wave PAW DFT. rev-vdW-DF2 made the structures and vibrations, from starts that learned potentials proposed, and r²SCAN+rVV10, optB88-vdW and RPBE are single points on those structures. optB88-vdW is close kin to rev-vdW-DF2, so their agreement shows little, and RPBE has no dispersion, so it binds large fragments too weakly. A star marks what is adsorbed. Each fragment is alone in its cell on a clean face, where a film that grows is crowded and rough. Energies are electronic, with no zero-point energy unless they say so. The slab is Ni36Si72, with its lowest 54 atoms held, in a cell of 1.15 nm² by 30 Å, with a dipole correction. Its k-mesh is 2×2 shifted for structures and 3×3 shifted for energies, which are extrapolated from a Gaussian smearing of 0.2 eV. Each energy had a search for lower electronic states. rev-vdW-DF2's also tested for a magnet, and the other methods have spin only where it found one. Free molecules and solids were relaxed in rev-vdW-DF2 too, in cells and meshes of their own, and each method has one cutoff for them and the slab. Atoms count as bonded within 1.22 times the sum of their covalent radii plus 0.1 Å, and hollows of different stacking aren't told apart. Wavenumbers are with the slab held still, so by the reduced mass the stretch of a bond to one of its atoms is too low, by up to about half where that atom is much the lighter.", "search": "The learned potential PET-MAD relaxed 112 starts, which were made by docking it at random sites. It then tried 96 changes to the lowest. Another learned potential relaxed 144 more starts. DFT relaxed 4 of the proposed structures.", "known_errors": ["Against 9 binding energies of H, O and small molecules on Ru, Rh and Ir, derived from measurements, the mean absolute error was 0.33 eV (29% of the mean size) in rev-vdW-DF2, 0.49 (43%) in r²SCAN+rVV10, 0.33 (29%) in optB88-vdW and 0.29 (25%) in RPBE. In rev-vdW-DF2, all of them were too strong. RPBE's error is mostly that of NH₃ and two alkanes, which it binds too weakly or not at all. In rev-vdW-DF2, 7 differences between them of over 0.2 eV (0.61 on average) were 25% off, and 100% had the right sign. So rev-vdW-DF2 missed our pass mark (0.2 eV and 25%, with differences under 50% off and 85% right in sign). Trends between faces are barely tested. No measured case had a halogen, a precursor or a large ligand, or was on Mo or a compound.", "A random 75 early fragments were searched again, about three times as hard and from another seed. In rev-vdW-DF2 that found a state over 0.1 eV lower (3% of a mean formation energy) in 6 of them, by at most 0.8 eV. The larger ones among them had had about 50 to 65 starts on PET-MAD, where later ones have 112."], "adsorption_energy_eV": {"reaction": "cyclo[CH2CH2CH2CH2CH2](g) → cyclo[CH2CH2CH2CH2CH2]*", "rev-vdW-DF2": -0.4, "r²SCAN+rVV10": -0.41, "optB88-vdW": -0.49, "RPBE": 0.21, "range": "0.70 eV, 185% of their mean size (0.09 eV without RPBE)", "signs": "differ, but only by RPBE's"}, "formation_energy_eV": {"reaction": "5 CH4(g) → cyclo[CH2CH2CH2CH2CH2]* + 5 H2(g)", "rev-vdW-DF2": 3.06, "r²SCAN+rVV10": 3.52, "optB88-vdW": 2.98, "RPBE": 4.32, "range": "1.34 eV, 39% of their mean size (0.54 eV without RPBE)", "signs": "agree"}, "desorption": {"about": "Whole, by detailed balance with an ideal gas, assuming that every collision sticks with no barrier, on 15 sites a nm². It may react sooner. The adsorbate's atoms vibrate harmonically on a rigid slab, with imaginary modes and those under 50 cm⁻¹ raised to that, which understates the entropy of what is loosely bound.", "°C": [200, 300, 400], "rev-vdW-DF2_zero_point_change_on_adsorbing_eV": 0.0, "free_energy_of_adsorption_at_10_Pa_eV": {"rev-vdW-DF2": [0.75, 0.98, 1.21], "r²SCAN+rVV10": [0.74, 0.97, 1.2], "optB88-vdW": [0.66, 0.89, 1.11]}, "log10_rate_constant_per_s": {"rev-vdW-DF2": [12.0, 12.6, 13.0], "r²SCAN+rVV10": [11.9, 12.5, 12.9], "optB88-vdW": [11.0, 11.7, 12.2], "range": [1.0, 0.9, 0.8]}, "unbound_at_this_structure_or_too_weakly_bound_for_a_rate_in": ["RPBE"]}, "in_rev-vdW-DF2": {"bonded": "no bond to the slab", "bonds_to_the_slab_Å": "none, and the nearest contact is 3.04 Å", "own_bonds_Å": {"C1–C4": 1.55, "C4–C7": 1.54, "C7–C10": 1.53, "C1–C13": 1.54, "C10–C13": 1.53}, "bader_charge_e": -0.05, "bader_charges_e": {"C1": 0.03, "C4": 0.03, "C7": 0.04, "C10": 0.04, "C13": 0.04}, "work_function_eV": {"clean": 4.74, "with_it": 4.62}, "largest_move_of_a_slab_atom_Å": 0.01, "wavenumbers_cm-1": "33 37 55 61 63 78 98 263 533 603 736 796 841 870 884 893 937 969 1016 1030 1135 1162 1175 1195 1237 1262 1271 1284 1297 1302 1424 1425 1434 1436 1456 2890 2910 2916 2930 2933 2965 2970 2978 2982 2995", "structure_Å": "C1 0.00 0.00 3.43; H2 -0.10 -0.48 2.44; H3 -0.38 -0.72 4.16; C4 -0.79 1.34 3.45; H5 -1.60 1.34 4.19; H6 -1.25 1.52 2.47; C7 0.26 2.44 3.75; H8 0.31 2.63 4.83; H9 0.02 3.40 3.26; C10 1.58 1.84 3.27; H11 1.65 1.90 2.17; H12 2.47 2.35 3.67; C13 1.48 0.37 3.70; H14 1.70 0.28 4.78; H15 2.18 -0.29 3.17"}, "run_times": ["a search for a fragment's poses with the learned potential PET-MAD (123 atoms): 985 s on 16 vCPUs (Intel Xeon).", "relaxations with a learned potential, and not DFT (123 atoms): 14 s on one shared H100.", "rev-vdW-DF2 relaxation of a slab, 5 runs (108 to 123 atoms): 33 to 248 s each on 16 vCPUs (AMD EPYC).", "rev-vdW-DF2 single point on a slab, with a search for lower electronic states, 3 runs (108 to 123 atoms): 26 to 335 s each on 16 vCPUs (AMD EPYC).", "r²SCAN+rVV10 single point on a slab, with a search for lower electronic states, 2 runs (108 to 123 atoms): 154 to 426 s each on 16 vCPUs (AMD EPYC).", "optB88-vdW single point on a slab, with a search for lower electronic states, 2 runs (108 to 123 atoms): 47 to 95 s each on 16 vCPUs (AMD EPYC).", "RPBE single point on a slab, with a search for lower electronic states, 2 runs (108 to 123 atoms): 34 to 46 s each on 16 vCPUs (AMD EPYC).", "rev-vdW-DF2 force constants of an adsorbate by finite differences in the DFT code, 3 runs (123 atoms): 926 to 1,222 s each on 16 vCPUs (AMD EPYC, Intel Xeon)."]}